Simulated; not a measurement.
{"formula": "CaAu11Sn", "space_group": "C2/m", "property": "Mössbauer parameters", "of": {"nucleus": "119Sn"}, "method": {"name": "r²SCAN", "program": "dft", "known_error": "In our tests its isomer shifts missed 27 measured ones by 0.12 mm/s on average, and its splittings were typically a quarter off, and too large for tin(II)."}, "notes": ["The parameters are for atoms at rest. Velocities are for the γ ray of 23.87 keV. The splitting has the sign of eQVzz, for the excited level's tabulated quadrupole moment Q of −132 mb (Stone, IAEA, INDC(NDS)-0833, 2021).", "The isomer shift is against CaSnO₃ or SnO₂, from the density at the nucleus by a straight line that is fitted to the measured shifts of 27 sites. How well it ranks similar crystals hasn't been tested.", "Spin–orbit coupling is left out, which can move the gradients at and beside Au and Sn. In our tests it moved some heavy elements' by next to nothing, and Bi's in Bi₂Se₃ by over half."], "values": {"sites": {"Sn": {"isomer_shift_mm_per_s": 1.62, "quadrupole_splitting_mm_per_s": 0.63, "Vzz_1e21_V_per_m2": -7.35, "asymmetry": 0.5, "Vzz_axis": "at 30° to its shortest bond (to Au)"}}}, "structure": {"cell": {"a": 5.599, "b": 12.907, "c": 7.503, "beta": 110.54}, "sites": [["Ca", "2a", 0, 0, 0], ["Au", "2c", 0, 0, 0.5], ["Au", "4e", 0.25, 0.25, 0], ["Au", "8j", 0.0984, 0.3927, 0.2124], ["Au", "8j", 0.157, 0.1763, 0.3394], ["Sn", "2d", 0, 0.5, 0.5]], "relaxed_in": "r²SCAN", "starting_structure": "a calculated one from the Alexandria database"}, "ground_state": {"method": "r²SCAN", "program": "dft", "energy_above_hull_meV_per_atom": 53, "magnetic_order": "none"}, "notes_on_the_results": {"notes": ["At Sn, a coarser mesh of k-points changes the quadrupole splitting by 0.03 mm/s.", "By Löwdin's projections, Sn's valence shell holds 1.54 s and 3.10 p electrons, of which the p orbital along the axis of Vzz holds 1.07 electrons, and the two across it 1.02 each on average. These counts move charge from anions to cations, so they compare only between sites with like neighbours, and to about 0.03 electron. In our tests an imbalance of under 0.2 electron followed the gradient poorly. In a few test crystals an s electron was worth about +3.6 mm/s of shift, and a p electron −0.4."]}, "run_times": {"this_property": ["r²SCAN single point with electric field gradients, 2 runs (13 atoms): 17 s (384 k-points) and 28 s (756 k-points) on 16 vCPUs (AMD EPYC).", "r²SCAN single point (13 atoms, 384 k-points): 23 s on 16 vCPUs (AMD EPYC).", "Together these used 18 vCPU-minutes."]}}